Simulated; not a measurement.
{"formula": "Cs2TlPaF8", "space_group": "I-4m2", "property": "relaxed structure and formation energy", "method": {"name": "r²SCAN", "program": "dft", "known_error": "On compounds of Pa to Cm in our tests, with or without rVV10, it missed over 50 measured formation enthalpies by 0.07 to 0.08 eV per atom and 147 volumes by 2.2% on average. Its competing phases and elements may have used any of our builds. Put on one zero, their energies agreed within 0.13 meV per atom in nine of ten, but about one magnetic run in fifty ended in another state."}, "notes": ["A learned potential took the relaxation's first steps, and DFT finished it. No distortion of lower symmetry was looked for, except any that an order of spins or orbitals brings, so the crystal may be unstable against one.", "The values with spin–orbit coupling rest on a further run, with no atom moved. All the others leave it out. With Pa to Cm we haven't tested the coupling's effect on the formation energy against measurement, and it can differ much between functionals and between programs.", "The hull is built from a list of measured and predicted phases of these elements, in the same method. Most of those were relaxed by a learned potential and then loosely by DFT, which in a few left the potential's cell as it was.", "In our tests the cohesive energies of Th to Cm missed by up to 1 eV per atom.", "Without spin–orbit coupling, which lowers free atoms of Tl, Pb, Bi and Po, the cohesive energy is too high.", "A label such as Cs1 counts that element's sites, in the structure's order.", "The formation energy is relative to bcc Cs, hcp Tl, tetragonal Pa and F₂ molecules.", "Our list of phases has no other structure of this formula, so none was compared.", "Few compounds of Pa have been made, so a missing competing phase is likelier than usual.", "Protactinium has no stable isotope, so this crystal is radioactive.", "Where empty 5f levels set the gap, that in r²SCAN can be far narrower than a hybrid functional's, and we haven't tested it against measurement.", "With spin–orbit coupling a gap in r²SCAN is usually too narrow, so it needn't be nearer the real one than the gap without."], "structure": {"cell": {"a": 6.455, "c": 12.258}, "sites": [["Cs", "2a", 0, 0, 0], ["Cs", "2c", 0, 0.5, 0.25], ["Tl", "2b", 0, 0, 0.5], ["Pa", "2d", 0, 0.5, 0.75], ["F", "16j", 0.1954, 0.2989, 0.6455]], "relaxed_in": "r²SCAN", "before_relaxation": {"source": "a calculated one from the Alexandria database", "space_group": "I-4m2", "cell": {"a": 6.528, "c": 12.436}, "sites": [["Cs", "2a", 0, 0, 0], ["Cs", "2c", 0, 0.5, 0.25], ["Tl", "2b", 0, 0, 0.5], ["Pa", "2d", 0, 0.5, 0.75], ["F", "16j", 0.1952, 0.3001, 0.6461]]}}, "values": {"formation_energy_eV_per_atom": -3.437, "energy_above_hull_meV_per_atom": 19, "cohesive_energy_eV_per_atom": 4.84, "band_gap_eV": 4.28, "gap_is_direct": false, "least_direct_gap_eV": 4.31, "density_g_per_cm3": 5.55, "volume_Å3_per_atom": 21.28, "magnetic_order": "none", "formation_energy_with_spin_orbit_eV_per_atom": -3.43, "band_gap_with_spin_orbit_eV": 4.02, "least_direct_gap_with_spin_orbit_eV": 4.06, "dimensions_of_bonding": 3, "is_polar": false, "nearest_neighbours_Å": {"Pa–F": 2.22, "Tl–F": 2.91, "Cs–F": 2.95}, "neighbours": {"Cs1": "8 F at 2.95 Å [distorted CsF₈ cube]", "Cs2": "8 F at 3.04 Å", "Tl": "8 F at 2.91 Å [distorted TlF₈ cube]", "Pa": "8 F at 2.22 Å [PaF₈ cube]", "F": "1 Pa at 2.22 Å, 1 Tl at 2.91 Å and 2 Cs at 2.95 and 3.04 Å"}, "lowest_mixture_of_other_formulas": [{"formula": "Cs2PaF7", "space_group": "C2/c", "share_of_atoms": 0.833, "formation_energy_eV_per_atom": -3.771, "structure_is_from": "the Materials Project"}, {"formula": "TlF", "space_group": "Pbcm", "share_of_atoms": 0.167, "formation_energy_eV_per_atom": -1.882, "structure_is_from": "the Materials Project"}], "energy_above_that_mixture_meV_per_atom": 19}, "notes_on_the_results": {"notes": ["Through its 8 F, Tl shares edges with 4 Pa. Through its 8 F, Pa shares edges with 4 Tl. That count leaves out Cs.", "No moments survive from a start with parallel spins.", "The band gap is indirect, from the zone-boundary point k = (0.5, 0.5, 0.5) to the zone-boundary point k = (0, 0, 1). The least direct gap lies at the zone-boundary point k = (0.5, 0.5, 0.5). Here k is in the reciprocal axes of the conventional cell."]}, "run_times": {"relaxation_and_ground_state": ["The learned potential PET-MAD, first guess at the structure, which DFT may not use (12 atoms): 17 s on 4 vCPUs (AMD EPYC).", "r²SCAN single point, 2 runs (12 atoms): 8 s (3×3×3 k-mesh) and 14 s (32 k-points, spin-polarised) on 4 vCPUs (Intel Xeon).", "r²SCAN relaxation (12 atoms, 32 k-points, 6 steps): 18 s on 4 vCPUs (Intel Xeon).", "r²SCAN relaxation (12 atoms, 147 k-points, 2 steps): 13 s on 16 vCPUs (Intel Xeon).", "r²SCAN single point with band energies, 2 runs (12 atoms, 36 k-points): 12 s (bands at 15 k-points) and 18 s (bands at 41 k-points) on 4 vCPUs (Intel Xeon).", "r²SCAN+SOC single point with band energies, 2 runs (12 atoms, 3×3×3 k-mesh): 9 s (bands at 11 k-points) and 9 s (with a search for the band edges over many further k-points) on 16 vCPUs (Intel Xeon).", "Together these used 14 vCPU-minutes."]}}